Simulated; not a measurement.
{"material": "amorphous AlN on 4H-SiC", "family": "amorphous insulators on GaN and silicon carbide", "design": {"channel": "4H-SiC", "host": "Al", "guest": null, "share": 0.2, "nitrogen": 1}, "what": "one cell of amorphous AlN", "formula": "Al71N71", "method": "Quenched from the melt with the learned potential PET-MAD, which also gave the vibrations, and relaxed with its cell in r²SCAN (our DFT code). The gap with vibrations is from one snapshot, so its difference from the gap at rest is noisy. A gap is at Γ. It passes over one filled level for every 20 anions, and up to as many empty ones that are spread over fewer than ten atoms. Our DFT code is version 0.2.0, and VASP is version 6.6.1, in our patched build r10. PET-MAD gives forces in two ways, as the gradient of its energy and by a quicker direct prediction, which needn't agree with it. This cell was quenched with the gradient, and the glasses in the method's own check against measurements with the direct forces. The optical permittivity is from r²SCAN in VASP.", "check_against_measurements": {"summary": "Barriers for holes were compared with 18 photoemission values from three groups, mostly of simple oxides on GaN. A change of insulator within one group's values was 0.63 eV off, against 1.03 eV for predicting no change, but among the metal oxides alone it was hardly better than predicting no change. Barriers for electrons failed the same check (1.6 eV off, no better than no change), and oxynitrides, the interface's own dipole and the other properties are unchecked.", "properties": {"barrier for holes": {"bar": "missed, with an error in a change of 0.63 eV, where 0.5 was allowed and predicting no change gives 1.03", "least_change_taken_as_resolved": "0.65 eV"}}, "failed": {"barrier for electrons": "an error in a change of 1.63 eV, against a bar of 0.50 and 1.60 for predicting no change"}}, "known_limit": "Against 12 measured cases on GaN and SiC, ten of this method's conduction edges were within about 0.8 eV, as often high as low. MgO's was about 3 eV too low, and that of an oxide of Al and Ti 1.5 eV too high. So a change in the barrier for electrons between insulators was no better than predicting none.", "caveats": ["By our own rule, a cell is partly crystallised if its cations' strongest Bragg peak is over half a perfect crystal's. Glassy ones have 0.15 to 0.4 of it, and some lie between.", "The hybrid's gaps of these glasses can miss those of real films by about 2 eV either way. Silica's is 9.9 eV against a measured 8.9 (Afanas'ev and Stesmans, 2000), and MgO's barriers on GaN are 2.3 eV for holes and 0.1 for electrons, against a measured 1.2 and 2.8 (Supardan and colleagues, 2019)."], "quench_ps": 13.8, "partly_crystallised": false, "density_g_cm3": 3.04, "optical_permittivity_zz": 4.407, "gap_ev": {"r2scan": 2.82, "hse06": 3.576, "dielectric_dependent_pbe0": 4.121, "dielectric_dependent_pbe0_with_vibrations": 3.956}, "cations": {"Al": {"anions_around": 4.0, "median_bond_angstrom": 1.898}}, "largest_force_left_ev_angstrom": 0.016, "structure_from_learned_potential": {"lattice_angstrom": [[11.691, 0.0, 0.0], [0.0, 11.691, 0.0], [0.0, 0.0, 11.691]], "sites_fractional": [["Al", 0.6769, 0.6415, 0.3765], ["N", 0.1607, 0.6674, 0.7311], ["N", 0.901, 0.0439, 0.5657], ["Al", 0.3951, 0.139, 0.6617], ["N", 0.1139, 0.856, 0.5543], ["Al", 0.2314, 0.536, 0.1059], ["Al", 0.4424, 0.0458, 0.242], ["N", 0.7176, 0.7839, 0.3224], ["N", 0.9991, 0.4303, 0.356], ["Al", 0.328, 0.399, 0.5204], ["N", 0.8336, 0.4161, 0.5483], ["N", 0.7422, 0.6099, 0.1049], ["N", 0.139, 0.9041, 0.2013], ["Al", 0.72, 0.5033, 0.6261], ["N", 0.8128, 0.4651, 0.9138], ["N", 0.0062, 0.55, 0.1003], ["Al", 0.5477, 0.8861, 0.1078], ["Al", 0.7567, 0.3114, 0.4512], ["Al", 0.5128, 0.4529, 0.3348], ["Al", 0.09, 0.8012, 0.6937], ["N", 0.9769, 0.6354, 0.5501], ["N", 0.2125, 0.6984, 0.0868], ["Al", 0.0374, 0.7174, 0.0659], ["Al", 0.9638, 0.1568, 0.4685], ["N", 0.8586, 0.2162, 0.3697], ["N", 0.3403, 0.7027, 0.3024], ["N", 0.3258, 0.8706, 0.6903], ["N", 0.4923, 0.8983, 0.2627], ["Al", 0.8464, 0.9322, 0.6649], ["Al", 0.6435, 0.0926, 0.0512], ["N", 0.1092, 0.6759, 0.3321], ["Al", 0.1812, 0.1759, 0.4868], ["Al", 0.4416, 0.6474, 0.1959], ["Al", 0.7389, 0.5841, 0.8562], ["Al", 0.8534, 0.5175, 0.0551], ["Al", 0.7907, 0.1396, 0.6479], ["N", 0.4273, 0.4013, 0.8604], ["N", 0.2031, 0.4829, 0.2545], ["N", 0.3808, 0.112, 0.8256], ["Al", 0.7815, 0.0973, 0.2856], ["Al", 0.8396, 0.9317, 0.0602], ["N", 0.0878, 0.0757, 0.4043], ["Al", 0.3982, 0.829, 0.3751], ["N", 0.3509, 0.6867, 0.876], ["N", 0.6824, 0.209, 0.5521], ["Al", 0.8194, 0.129, 0.8664], ["Al", 0.5911, 0.0924, 0.4799], ["Al", 0.1391, 0.1591, 0.6941], ["N", 0.4238, 0.3136, 0.625], ["N", 0.5736, 0.5776, 0.2585], ["Al", 0.9882, 0.1127, 0.0993], ["N", 0.3358, 0.2435, 0.0311], ["N", 0.2934, 0.1162, 0.2411], ["Al", 0.4613, 0.4513, 0.7144], ["Al", 0.8072, 0.7057, 0.2142], ["Al", 0.3514, 0.7771, 0.0079], ["Al", 0.6632, 0.7343, 0.6266], ["N", 0.8445, 0.3792, 0.1472], ["N", 0.052, 0.2531, 0.1744], ["N", 0.5896, 0.5835, 0.8997], ["Al", 0.3868, 0.0798, 0.9867], ["N", 0.2608, 0.2909, 0.4226], ["Al", 0.9046, 0.5219, 0.4477], ["Al", 0.9042, 0.3672, 0.8393], ["Al", 0.7267, 0.4817, 0.2354], ["Al", 0.5809, 0.2915, 0.6327], ["Al", 0.5065, 0.687, 0.8171], ["Al", 0.2814, 0.9794, 0.8126], ["N", 0.0871, 0.8142, 0.943], ["N", 0.9129, 0.7968, 0.1315], ["N", 0.1335, 0.0881, 0.0386], ["Al", 0.2043, 0.7603, 0.2384], ["Al", 0.5919, 0.5804, 0.0624], ["Al", 0.1791, 0.67, 0.8964], ["Al", 0.8803, 0.7129, 0.6511], ["Al", 0.0187, 0.9601, 0.4893], ["N", 0.6588, 0.3752, 0.3456], ["Al", 0.7229, 0.2956, 0.0734], ["Al", 0.3668, 0.2302, 0.3268], ["N", 0.4503, 0.3359, 0.2469], ["N", 0.393, 0.5238, 0.0852], ["N", 0.764, 0.6317, 0.7148], ["Al", 0.2531, 0.9397, 0.5575], ["N", 0.5061, 0.0452, 0.603], ["N", 0.9509, 0.8615, 0.3881], ["N", 0.7102, 0.1968, 0.9517], ["N", 0.8677, 0.2408, 0.7462], ["N", 0.8899, 0.0239, 0.1903], ["N", 0.5069, 0.7984, 0.4976], ["Al", 0.9809, 0.8985, 0.2389], ["N", 0.7018, 0.0026, 0.398], ["N", 0.4912, 0.7423, 0.0755], ["Al", 0.6054, 0.8809, 0.3627], ["N", 0.7549, 0.0222, 0.7593], ["Al", 0.3368, 0.2651, 0.8711], ["Al", 0.2011, 0.0072, 0.3111], ["N", 0.6408, 0.6038, 0.5263], ["Al", 0.5841, 0.2506, 0.2748], ["Al", 0.1507, 0.3992, 0.3855], ["N", 0.0147, 0.3073, 0.9381], ["N", 0.437, 0.6113, 0.6786], ["Al", 0.0072, 0.9307, 0.8626], ["N", 0.7828, 0.8197, 0.5754], ["N", 0.1183, 0.0334, 0.799], ["Al", 0.1224, 0.3985, 0.8481], ["N", 0.8177, 0.5802, 0.3272], ["N", 0.2527, 0.0972, 0.6026], ["Al", 0.4401, 0.3655, 0.0947], ["Al", 0.8018, 0.8755, 0.4288], ["N", 0.1928, 0.2632, 0.8051], ["Al", 0.313, 0.7092, 0.7173], ["N", 0.6875, 0.1757, 0.1829], ["N", 0.621, 0.4142, 0.7207], ["N", 0.5001, 0.1441, 0.3593], ["N", 0.6842, 0.9305, 0.0081], ["Al", 0.0938, 0.5506, 0.632], ["N", 0.4119, 0.512, 0.4424], ["N", 0.1974, 0.5095, 0.9374], ["N", 0.9179, 0.0313, 0.9547], ["Al", 0.0526, 0.5478, 0.2579], ["Al", 0.9352, 0.3123, 0.2713], ["Al", 0.0427, 0.7454, 0.4515], ["N", 0.3111, 0.9297, 0.9685], ["N", 0.2914, 0.9291, 0.4093], ["Al", 0.0067, 0.371, 0.0782], ["N", 0.5793, 0.8176, 0.7527], ["N", 0.0565, 0.2385, 0.5708], ["Al", 0.593, 0.4137, 0.8923], ["N", 0.4982, 0.0429, 0.0876], ["Al", 0.6628, 0.9245, 0.8432], ["Al", 0.4821, 0.8951, 0.6351], ["Al", 0.1697, 0.9315, 0.043], ["Al", 0.4847, 0.6279, 0.5251], ["Al", 0.2121, 0.1936, 0.1292], ["Al", 0.2646, 0.5816, 0.3773], ["N", 0.9461, 0.8353, 0.7432], ["N", 0.0199, 0.444, 0.7329], ["N", 0.5984, 0.3989, 0.0542], ["Al", 0.1031, 0.1661, 0.9048], ["Al", 0.9523, 0.3375, 0.6352], ["N", 0.1946, 0.4971, 0.5155], ["Al", 0.3585, 0.5267, 0.9293]]}, "structure_after_r2scan": {"lattice_angstrom": [[11.982, -0.004, -0.041], [-0.004, 11.352, 0.021], [-0.041, 0.021, 11.687]], "sites_fractional": [["Al", 0.6755, 0.6407, 0.3793], ["N", 0.1636, 0.6681, 0.7329], ["N", 0.9031, 0.0462, 0.5648], ["Al", 0.3878, 0.1435, 0.6621], ["N", 0.1137, 0.8561, 0.5534], ["Al", 0.2368, 0.5349, 0.1096], ["Al", 0.4428, 0.0454, 0.2368], ["N", 0.7172, 0.7859, 0.3224], ["N", 0.002, 0.4319, 0.3585], ["Al", 0.3288, 0.399, 0.5202], ["N", 0.8333, 0.4155, 0.5491], ["N", 0.74, 0.609, 0.111], ["N", 0.1352, 0.9052, 0.2014], ["Al", 0.7153, 0.4954, 0.6265], ["N", 0.8245, 0.4736, 0.9157], ["N", 0.0044, 0.5502, 0.1033], ["Al", 0.5508, 0.8836, 0.1064], ["Al", 0.7559, 0.3115, 0.4505], ["Al", 0.5136, 0.4529, 0.3372], ["Al", 0.0858, 0.7985, 0.6914], ["N", 0.9794, 0.6338, 0.5504], ["N", 0.2145, 0.7004, 0.0872], ["Al", 0.0366, 0.7168, 0.0695], ["Al", 0.9656, 0.1619, 0.4669], ["N", 0.8589, 0.2186, 0.369], ["N", 0.3413, 0.7031, 0.2989], ["N", 0.3306, 0.8721, 0.6877], ["N", 0.4944, 0.8956, 0.2597], ["Al", 0.8493, 0.9313, 0.6641], ["Al", 0.6427, 0.0917, 0.0487], ["N", 0.1137, 0.6772, 0.3324], ["Al", 0.1794, 0.1759, 0.4873], ["Al", 0.4438, 0.646, 0.196], ["Al", 0.7385, 0.5814, 0.8541], ["Al", 0.8529, 0.5216, 0.0593], ["Al", 0.7936, 0.1425, 0.6461], ["N", 0.4236, 0.4027, 0.8573], ["N", 0.2035, 0.4792, 0.2548], ["N", 0.3778, 0.1127, 0.8251], ["Al", 0.7817, 0.0995, 0.2843], ["Al", 0.84, 0.9331, 0.061], ["N", 0.087, 0.0774, 0.4029], ["Al", 0.4, 0.8317, 0.3729], ["N", 0.352, 0.6855, 0.8757], ["N", 0.6843, 0.2102, 0.5523], ["Al", 0.8206, 0.1303, 0.8661], ["Al", 0.5929, 0.0943, 0.4794], ["Al", 0.139, 0.1589, 0.6937], ["N", 0.4219, 0.311, 0.6238], ["N", 0.5728, 0.5802, 0.2608], ["Al", 0.989, 0.1154, 0.097], ["N", 0.3346, 0.244, 0.0308], ["N", 0.2949, 0.1143, 0.2381], ["Al", 0.4615, 0.4481, 0.7105], ["Al", 0.8071, 0.7063, 0.2185], ["Al", 0.3527, 0.775, 0.0089], ["Al", 0.6665, 0.7336, 0.629], ["N", 0.842, 0.3784, 0.1478], ["N", 0.0509, 0.2558, 0.1742], ["N", 0.594, 0.5852, 0.8976], ["Al", 0.3859, 0.0796, 0.9862], ["N", 0.2615, 0.2893, 0.4225], ["Al", 0.9047, 0.5212, 0.4485], ["Al", 0.9091, 0.372, 0.8395], ["Al", 0.725, 0.4809, 0.2364], ["Al", 0.5746, 0.2695, 0.6406], ["Al", 0.5054, 0.6867, 0.8155], ["Al", 0.2799, 0.9789, 0.8119], ["N", 0.0849, 0.8112, 0.9451], ["N", 0.9129, 0.7954, 0.1333], ["N", 0.1312, 0.0887, 0.0383], ["Al", 0.2065, 0.7623, 0.2388], ["Al", 0.5946, 0.5842, 0.0605], ["Al", 0.1783, 0.6718, 0.8992], ["Al", 0.8799, 0.7073, 0.6501], ["Al", 0.0174, 0.9608, 0.4889], ["N", 0.6563, 0.3735, 0.3463], ["Al", 0.7211, 0.2969, 0.0727], ["Al", 0.3667, 0.2289, 0.3279], ["N", 0.4513, 0.3349, 0.248], ["N", 0.3908, 0.5227, 0.0851], ["N", 0.764, 0.6273, 0.7128], ["Al", 0.2513, 0.9363, 0.5568], ["N", 0.5102, 0.0612, 0.6112], ["N", 0.9481, 0.8604, 0.3883], ["N", 0.7108, 0.1966, 0.9499], ["N", 0.8698, 0.2431, 0.7468], ["N", 0.89, 0.028, 0.1889], ["N", 0.5072, 0.8059, 0.4952], ["Al", 0.9806, 0.9003, 0.2398], ["N", 0.7015, 0.0057, 0.3982], ["N", 0.4924, 0.7393, 0.072], ["Al", 0.6054, 0.8824, 0.3615], ["N", 0.7583, 0.0216, 0.7574], ["Al", 0.3326, 0.2667, 0.8709], ["Al", 0.2, 0.0079, 0.3108], ["N", 0.6367, 0.6024, 0.5286], ["Al", 0.5823, 0.2474, 0.2749], ["Al", 0.1505, 0.3985, 0.3887], ["N", 0.0159, 0.3068, 0.9372], ["N", 0.4361, 0.6115, 0.678], ["Al", 0.0063, 0.9282, 0.8629], ["N", 0.7845, 0.8178, 0.5748], ["N", 0.1184, 0.0298, 0.7984], ["Al", 0.1209, 0.4002, 0.8493], ["N", 0.8139, 0.5783, 0.3322], ["N", 0.2502, 0.0967, 0.6032], ["Al", 0.4404, 0.3643, 0.0964], ["Al", 0.8012, 0.8766, 0.4286], ["N", 0.1916, 0.264, 0.8053], ["Al", 0.3132, 0.7083, 0.7185], ["N", 0.684, 0.174, 0.1822], ["N", 0.6162, 0.404, 0.7228], ["N", 0.4981, 0.1397, 0.3599], ["N", 0.6861, 0.9278, 0.0079], ["Al", 0.0971, 0.5503, 0.631], ["N", 0.4121, 0.5125, 0.4421], ["N", 0.1966, 0.5085, 0.9416], ["N", 0.9186, 0.0303, 0.9535], ["Al", 0.0589, 0.5469, 0.2578], ["Al", 0.9354, 0.315, 0.27], ["Al", 0.0435, 0.7439, 0.4501], ["N", 0.3078, 0.9295, 0.9698], ["N", 0.2901, 0.9277, 0.4088], ["Al", 0.0068, 0.3748, 0.076], ["N", 0.581, 0.8192, 0.7503], ["N", 0.0577, 0.2419, 0.5711], ["Al", 0.5829, 0.4125, 0.8909], ["N", 0.4994, 0.0423, 0.0827], ["Al", 0.6663, 0.9245, 0.8416], ["Al", 0.4835, 0.9013, 0.6356], ["Al", 0.169, 0.929, 0.0429], ["Al", 0.4848, 0.631, 0.5258], ["Al", 0.2121, 0.1946, 0.1276], ["Al", 0.2676, 0.5813, 0.3765], ["N", 0.9465, 0.8315, 0.7426], ["N", 0.0208, 0.447, 0.7335], ["N", 0.595, 0.3985, 0.0517], ["Al", 0.1029, 0.1654, 0.9036], ["Al", 0.9518, 0.3389, 0.6364], ["N", 0.1986, 0.4996, 0.5159], ["Al", 0.3534, 0.5248, 0.93]]}, "run_times": ["r²SCAN and HSE06 on the channel's crystal in our DFT code (8 atoms): 8 s on 16 vCPUs (Intel Xeon).", "melt and quench of the insulator on the channel with PET-MAD, 10 runs (316 atoms): 1,041 to 3,436 s each on 16 vCPUs (AMD EPYC, Intel Xeon).", "r²SCAN relaxation of the stack in our DFT code, 10 runs (412 atoms): 149 to 624 s each on 16 vCPUs (AMD EPYC, Intel Xeon).", "melt, quench and vibrations of the glass with PET-MAD, on its energy's gradient, 6 runs (142 atoms): 4,654 to 4,740 s each on 4 vCPUs (AMD EPYC).", "r²SCAN relaxation of the glass in our DFT code, 6 runs (142 atoms): 60 to 143 s each on 16 vCPUs (AMD EPYC, Intel Xeon).", "levels of the glass in our DFT code, once with HSE06 and twice with dielectric-dependent PBE0, 6 runs (142 atoms): 159 to 272 s each on 16 vCPUs (AMD EPYC, Intel Xeon)."]}